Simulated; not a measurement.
{"formula": "C17H13NO3", "space_group": "P-1", "property": "Bader charges", "method": {"name": "r²SCAN+rVV10, with Bader's analysis of the density", "program": "our DFT code", "known_error": "In our tests on over 100 crystals, our DFT code's and VASP's mean charges of an element differed by 0.01 e in the median, and by about 0.3 e at most, in perchlorates, where our DFT code's match a calculation with all the electrons."}, "notes": ["Sites are numbered by element in the order of the structure's list, and are given only where an element's atoms differ by 0.05 e or more.", "A Bader charge is not an oxidation state: in a salt it's usually smaller, and in an alloy it also counts how the atoms share the space.", "Our own script averages the atoms' charges, and gives any maximum of the density on a bond between two like atoms of a non-metal or metalloid to those atoms.", "The remaining notes are on the crystal's structure and ground state.", "In a crystal of molecules, the gap in r²SCAN+rVV10 was typically 35 to 45% narrower than by G₀W₀ in our tests."], "values": {"mean_charges_e": {"C": 0.23, "H": 0.08, "O": -1.2, "N": -1.29}, "charges_of_unlike_sites_e": {"C1": -0.04, "C2": -0.04, "C3": 0.5, "C4": -0.04, "C5": 0.03, "C6": -0.04, "C7": 1.54, "C8": 0.34, "C9": 0.45, "C10": 0.01, "C11": -0.02, "C12": 1.01, "C13": -0.01, "C14": -0.02, "C15": 0.3, "C16": -0.02, "C17": -0.02, "H1": 0.08, "H2": 0.05, "H3": 0.08, "H4": 0.1, "H5": 0.05, "H6": 0.09, "H7": 0.08, "H8": 0.08, "H9": 0.08, "H10": 0.09, "H11": 0.06, "H12": 0.04, "H13": 0.09}, "mean_basin_volumes_Å3": {"C": 9.9, "H": 6.4, "O": 16.4, "N": 10.8}}, "structure": {"cell": {"a": 7.336, "b": 9.205, "c": 10.309, "alpha": 89.23, "beta": 72.17, "gamma": 73.19}, "sites": [["C", "2i", 0.0002, 0.1632, 0.1304], ["C", "2i", 0.0148, 0.0266, 0.7063], ["C", "2i", 0.0165, 0.4935, 0.7786], ["C", "2i", 0.0918, 0.9402, 0.7998], ["C", "2i", 0.1414, 0.3522, 0.7748], ["C", "2i", 0.1586, 0.9866, 0.3146], ["C", "2i", 0.166, 0.4403, 0.0998], ["C", "2i", 0.1705, 0.1787, 0.1549], ["C", "2i", 0.1829, 0.5209, 0.5514], ["C", "2i", 0.1909, 0.616, 0.4452], ["C", "2i", 0.2526, 0.0882, 0.2443], ["C", "2i", 0.306, 0.2822, 0.6533], ["C", "2i", 0.3186, 0.3754, 0.5362], ["C", "2i", 0.3374, 0.5637, 0.3207], ["C", "2i", 0.4622, 0.2326, 0.9884], ["C", "2i", 0.4655, 0.325, 0.4088], ["C", "2i", 0.4749, 0.4176, 0.3019], ["H", "2i", 0.0618, 0.7658, 0.94], ["H", "2i", 0.0922, 0.1027, 0.6495], ["H", "2i", 0.0827, 0.7283, 0.4637], ["H", "2i", 0.1146, 0.2894, 0.8644], ["H", "2i", 0.2248, 0.9535, 0.8174], ["H", "2i", 0.2229, 0.9194, 0.3857], ["H", "2i", 0.3458, 0.6365, 0.2371], ["H", "2i", 0.386, 0.0995, 0.2624], ["H", "2i", 0.41, 0.6197, 0.7964], ["H", "2i", 0.4285, 0.7876, 0.6016], ["H", "2i", 0.4545, 0.2046, 0.8877], ["H", "2i", 0.4552, 0.8707, 0.9771], ["H", "2i", 0.4611, 0.681, 0.0189], ["O", "2i", 0.0347, 0.5787, 0.6715], ["O", "2i", 0.2301, 0.528, 0.0198], ["O", "2i", 0.4237, 0.154, 0.6486], ["N", "2i", 0.2618, 0.2889, 0.0883]], "relaxed_in": "r²SCAN+rVV10", "starting_structure": "a measured one from the Crystallography Open Database"}, "ground_state": {"method": "r²SCAN+rVV10", "program": "our DFT code", "energy_above_hull_meV_per_atom": 225, "magnetic_order": "none"}, "run_times": {"this_property": ["Our DFT code, r²SCAN+rVV10 single point with Bader charges (68 atoms, 75 k-points): 47 s on 16 vCPUs (Intel Xeon)."]}}